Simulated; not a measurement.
{"formula": "C14H10N2O5", "space_group": "P2_1", "property": "orbital make-up of the electronic states", "method": {"name": "r²SCAN+rVV10, with Löwdin's projections of the states", "program": "our DFT code", "known_error": "In our tests on 61 crystals, our DFT code and VASP agreed within 0.05 eV on a centre and 1 point on a share nine times in ten, but another choice of orbitals often changes a share by 10 to 60% of itself, and typically moves a centre by 0.1 eV, or by 0.3 for an early metal's d and 0.7 for a metal's p."}, "notes": ["Our DFT code projects the states on free atoms' orbitals, made orthogonal by Löwdin's method, and our own script averages over energy, so counts and shares are approximate.", "A shell's centre is the mean energy of the middle 80% of its filled states, over all its element's atoms, and its marks are the means around their 10% and 90% points. Its count includes its share of the bonds, so a formally empty shell has one too.", "What a shell has below the lowest energy that is counted, as in the 2s bands of N, O and F, is left out, so its count can be short.", "Energies are from the valence-band top, and states are counted down to −12 eV. A shell may have gaps between its marks, so its centre is a mean and needn't be a level. Weight in a distant band can pull a mark far out, and the centre too.", "The shares of the highest filled and the lowest empty state are means over any states that are degenerate with them. Those within 0.3 eV can differ, since a flatter band nearby can outweigh that state.", "The rest of the states lies in shells that aren't named, such as most elements' outer s, or in no orbital, as between the atoms.", "The remaining notes are on the crystal's structure and ground state.", "In a crystal of molecules, the gap in r²SCAN+rVV10 was typically 35 to 45% narrower than by G₀W₀ in our tests."], "values": {"filled_shells": {"C 2p": {"electrons_per_atom": 2.7, "centre_eV": -4.7, "lower_mark_eV": -9.4, "upper_mark_eV": -0.8}, "H 1s": {"electrons_per_atom": 0.6, "centre_eV": -5.89, "lower_mark_eV": -9.9, "upper_mark_eV": -3.1}, "O 2p": {"electrons_per_atom": 4.5, "centre_eV": -3.64, "lower_mark_eV": -8.2, "upper_mark_eV": -0.9}, "N 2p": {"electrons_per_atom": 2.8, "centre_eV": -6.53, "lower_mark_eV": -9.8, "upper_mark_eV": -1.0}}, "shares_within_0.3_eV_of_the_valence_band_top_percent": {"C 2p": 57, "N 2p": 25, "O 2p": 17, "the rest": 1}, "shares_within_0.3_eV_of_the_conduction_band_bottom_percent": {"O 2p": 42, "C 2p": 28, "N 2p": 26, "the rest": 3}, "shares_of_the_highest_filled_state_percent": {"C 2p": 44, "N 2p": 30, "O 2p": 24, "the rest": 1}, "shares_of_the_lowest_empty_state_percent": {"O 2p": 41, "C 2p": 29, "N 2p": 25, "H 1s": 1, "the rest": 3}}, "structure": {"cell": {"a": 3.895, "b": 11.963, "c": 12.583, "beta": 92.7}, "sites": [["C", "2a", -0.0016, 0, 0.2509], ["C", "2a", 0.0326, 0.1128, 0.4106], ["C", "2a", 0.0546, 0.0633, 0.7052], ["C", "2a", 0.0376, 0.939, 0.8571], ["C", "2a", 0.0408, 0.6373, 0.476], ["C", "2a", 0.0732, 0.5142, 0.6422], ["C", "2a", 0.0804, 0.6495, 0.235], ["C", "2a", 0.1123, 0.5222, 0.0836], ["C", "2a", 0.1179, 0.9588, 0.7525], ["C", "2a", 0.1635, 0.626, 0.1312], ["C", "2a", 0.1746, 0.0814, 0.1973], ["C", "2a", 0.1973, 0.1962, 0.3549], ["C", "2a", 0.2707, 0.18, 0.249], ["C", "2a", 0.2797, 0.4289, 0.5888], ["H", "2a", 0.0877, 0.4247, 0.7898], ["H", "2a", 0.0893, 0.8578, 0.8924], ["H", "2a", 0.1164, 0.7325, 0.2667], ["H", "2a", 0.1877, 0.5075, 0.0032], ["H", "2a", 0.2267, 0.8928, 0.7053], ["H", "2a", 0.2377, 0.0687, 0.1154], ["H", "2a", 0.2752, 0.2723, 0.3962], ["H", "2a", 0.2882, 0.0153, 0.5688], ["H", "2a", 0.4064, 0.2438, 0.2065], ["H", "2a", 0.4934, 0.79, 0.3908], ["O", "2a", 0.2405, 0.7136, 0.4567], ["O", "2a", 0.3548, 0.3407, 0.6486], ["O", "2a", 0.3218, 0.8106, 0.1073], ["O", "2a", 0.4167, 0.6931, 0.9815], ["O", "2a", 0.3791, 0.4388, 0.4982], ["N", "2a", 0.1329, 0.0753, 0.5985], ["N", "2a", 0.3109, 0.7163, 0.0693]], "relaxed_in": "r²SCAN+rVV10", "starting_structure": "a measured one from the Crystallography Open Database"}, "ground_state": {"method": "r²SCAN+rVV10", "program": "our DFT code", "energy_above_hull_meV_per_atom": 314, "magnetic_order": "none"}, "notes_on_the_results": {"notes": ["The remaining notes are on the crystal's structure and ground state.", "Its volume ends 6% smaller than in the measured structure from which it began. The calculation leaves out thermal and zero-point expansion."]}, "run_times": {"this_property": ["Our DFT code, r²SCAN+rVV10 single point with density of states (62 atoms, 63 k-points, 350-point k-mesh for the density of states): 6.2 min on 16 vCPUs (Intel Xeon)."]}}